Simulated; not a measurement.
{"formula": "C20H24N6NiO4", "space_group": "P-1", "property": "relaxed structure and formation energy", "method": {"name": "r²SCAN+rVV10", "program": "dft", "known_error": "On molecular and organic crystals with hydrogen in our tests, none with a Hubbard U, it put 14 formation energies 0.1 eV per atom below their measured enthalpies, and made volumes 5% too small, on average. Its competing phases and elements may have used any of our builds. Put on one zero, their energies agreed within 0.13 meV per atom in nine of ten, but about one magnetic run in fifty ended in another state."}, "notes": ["The hull is built from a list of measured and predicted phases of these elements, in the same method. Most of those were relaxed by a learned potential and then loosely by DFT, which in a few left the potential's cell as it was.", "In our tests the cohesive energies of 22 transition metals missed by 0.4 eV per atom on average, and a compound carries its elements' errors in proportion.", "The formation energy leaves out zero-point energy, which matters with so much hydrogen, and in our tests those of compounds rich in N–H bonds lay 0.06 to 0.19 eV per atom below their measured enthalpies.", "The cohesive energy is relative to free atoms, and not to free molecules.", "An organic compound can lie far above the hull and still keep, since its bonds change only over high barriers.", "The groups are judged by their atoms' distances, and leave out bonds to metals.", "A label such as N1 counts that element's sites, in the structure's order.", "The formation energy is relative to N₂ molecules, H₂ molecules, ferromagnetic fcc Ni, graphite and O₂ molecules.", "Our list of phases has no other structure of this formula, so none was compared."], "caution": "Some of these results are doubtful; see the notes after them.", "structure": {"cell": {"a": 8.015, "b": 8.301, "c": 7.976, "alpha": 112.61, "beta": 92.4, "gamma": 92.28}, "sites": [["N", "2i", 0.0189, 0.7864, 0.0287], ["N", "2i", 0.128, 0.8969, 0.8042], ["N", "2i", 0.2728, 0.6473, 0.6485], ["H", "2i", 0.0676, 0.3233, 0.5612], ["H", "2i", 0.1194, 0.5426, 0.9013], ["H", "2i", 0.1416, 0.0901, 0.7384], ["H", "2i", 0.1667, 0.1384, 0.4195], ["H", "2i", 0.1681, 0.3309, 0.3725], ["H", "2i", 0.2478, 0.478, 0.1071], ["H", "2i", 0.3164, 0.711, 0.5714], ["H", "2i", 0.3101, 0.188, 0.0468], ["H", "2i", 0.3176, 0.7976, 0.2558], ["H", "2i", 0.4132, 0.0929, 0.5615], ["H", "2i", 0.4363, 0.1511, 0.2154], ["H", "2i", 0.5245, 0.1558, 0.0191], ["Ni", "1a", 0, 0, 0], ["C", "2i", 0.1068, 0.6745, 0.9083], ["C", "2i", 0.1766, 0.281, 0.4807], ["C", "2i", 0.1749, 0.7413, 0.7811], ["C", "2i", 0.3367, 0.3467, 0.5949], ["C", "2i", 0.3634, 0.5277, 0.1903], ["C", "2i", 0.3807, 0.5255, 0.678], ["C", "2i", 0.4035, 0.7065, 0.2729], ["C", "2i", 0.4328, 0.2159, 0.1191], ["C", "2i", 0.4472, 0.2318, 0.622], ["C", "2i", 0.4717, 0.4089, 0.212], ["O", "2i", 0.0538, 0.2527, 0.849], ["O", "2i", 0.1887, 0.9684, 0.6882]], "relaxed_in": "r²SCAN+rVV10", "before_relaxation": {"source": "a measured one from the Crystallography Open Database", "space_group": "P-1", "cell": {"a": 7.957, "b": 8.238, "c": 8.585, "alpha": 110.42, "beta": 92.07, "gamma": 92.17}, "sites": [["N", "2i", 0.0314, 0.7852, 0.0277], ["N", "2i", 0.123, 0.9032, 0.8147], ["N", "2i", 0.2754, 0.6648, 0.6699], ["H", "2i", 0.084, 0.34, 0.572], ["H", "2i", 0.13, 0.558, 0.901], ["H", "2i", 0.134, 0.092, 0.752], ["H", "2i", 0.153, 0.194, 0.454], ["H", "2i", 0.155, 0.355, 0.429], ["H", "2i", 0.248, 0.517, 0.161], ["H", "2i", 0.3, 0.715, 0.59], ["H", "2i", 0.316, 0.219, 0.084], ["H", "2i", 0.317, 0.807, 0.302], ["H", "2i", 0.416, 0.117, 0.554], ["H", "2i", 0.42, 0.146, 0.199], ["H", "2i", 0.488, 0.186, 0.04], ["Ni", "1a", 0, 0, 0], ["C", "2i", 0.1188, 0.6791, 0.9154], ["C", "2i", 0.1677, 0.3083, 0.5049], ["C", "2i", 0.1783, 0.7512, 0.7936], ["C", "2i", 0.3323, 0.3593, 0.599], ["C", "2i", 0.3605, 0.544, 0.2187], ["C", "2i", 0.3832, 0.5337, 0.6835], ["C", "2i", 0.4051, 0.716, 0.3014], ["C", "2i", 0.4189, 0.2276, 0.1289], ["C", "2i", 0.4427, 0.2374, 0.6107], ["C", "2i", 0.466, 0.4165, 0.2233], ["O", "2i", 0.0345, 0.2594, 0.8553], ["O", "2i", 0.1776, 0.9804, 0.7043]]}}, "values": {"formation_energy_eV_per_atom": -0.106, "energy_above_hull_meV_per_atom": 278, "cohesive_energy_eV_per_atom": 4.75, "band_gap_eV": 1.69, "gap_is_direct": false, "least_direct_gap_eV": 1.74, "density_g_per_cm3": 1.6, "volume_Å3_per_atom": 8.88, "magnetic_order": "none", "covalent_groups_of_non_metals_per_formula_unit": {"C10H12N3O2": 2}, "dimensions_of_bonding": 0, "is_polar": false, "nearest_neighbours_Å": {"N–H": 1.02, "H–O": 1.03, "H–C": 1.08, "N–O": 1.29, "N–C": 1.31, "C–C": 1.39, "N–Ni": 1.84}, "neighbours": {"N1 and N2": "1 O at 1.29 to 1.37 Å, 1 C at 1.31 Å (O–N–C 116 to 122°) and 1 Ni at 1.84 to 1.88 Å", "N3": "1 H at 1.02 Å and 2 C at 1.35 and 1.44 Å (C–N–C 120°)", "H1, H2, H4, H5, H6, H8, H9, H10, H11 and H12": "1 C at 1.08 to 1.09 Å", "H3": "1 O at 1.03 Å, facing 1 O at 1.52 Å (O–H···O 165°)", "H7": "1 N at 1.02 Å, with 1 O to the side at 2.28 Å (N–H···O 102°)", "Ni": "4 N (2 at 1.84 and 2 at 1.88 Å) [NiN₄ square, angles 83 to 97°]", "C1": "1 H at 1.08 Å, 1 N at 1.31 Å and 1 C at 1.45 Å (N–C–C 113°)", "C2 and C8": "3 H at 1.09 Å and 1 C at 1.50 Å", "C3": "2 N at 1.31 and 1.35 Å and 1 C at 1.45 Å", "C4 and C10": "3 C at 1.39 to 1.50 Å", "C5, C7 and C9": "1 H at 1.08 to 1.09 Å and 2 C at 1.39 to 1.40 Å (C–C–C 120 to 121°)", "C6": "2 C at 1.40 Å and 1 N at 1.44 Å", "O1": "1 N at 1.29 Å", "O2": "1 H at 1.03 Å and 1 N at 1.37 Å"}, "lowest_mixture_of_other_formulas": [{"formula": "NH3·H2O", "space_group": "Pbca", "share_of_atoms": 0.382, "formation_energy_eV_per_atom": -0.675}, {"formula": "C", "share_of_atoms": 0.354}, {"formula": "NH3", "space_group": "P2_13", "share_of_atoms": 0.145, "formation_energy_eV_per_atom": -0.365, "structure_is_from": "the Materials Project"}, {"formula": "NH4CH2O2N", "space_group": "Ibam", "share_of_atoms": 0.1, "formation_energy_eV_per_atom": -0.731, "structure_is_from": "the Materials Project"}, {"formula": "Ni", "share_of_atoms": 0.018}], "energy_above_that_mixture_meV_per_atom": 278}, "measured": ["The calculation began from the structure of COD 2005661 (Acta Crystallographica C, 1996, doi:10.1107/S0108270196009407)."], "notes_on_the_results": {"notes": ["DFT reaches this structure both by itself and after a learned potential has taken the relaxation's first steps. No distortion of lower symmetry was looked for, except any that an order of spins or orbitals brings, so the crystal may be unstable against one.", "Its volume ends 7% smaller and its cell's c ends 7% shorter than in the measured structure from which it began. The calculation leaves out thermal and zero-point expansion.", "The strongest bonds, judged by their lengths, form separate NiC₂₀O₄N₆H₂₄ groups, and the shortest contact between those is H–H at 2.10 Å. Between atoms other than H it is C–O at 3.16 Å.", "No moments survive from a start with parallel spins.", "The band gap is indirect, from the zone-boundary point k = (0, 0, 0.5) to the zone-boundary point k = (0.5, 0, 0). The least direct gap lies at a point near k = (0.5, 0.13, −0.3). Here k is in the reciprocal axes of the conventional cell.", "In our tests on crystals of molecules, so narrow a gap in r²SCAN+rVV10 was typically 40 to 50% narrower than HSE06's."]}, "run_times": {"relaxation_and_ground_state": ["The learned potential PET-OMat, first guess at the structure, which DFT may not use (55 atoms): 39 s on 4 vCPUs (AMD EPYC).", "r²SCAN+rVV10 single point, 2 runs (55 atoms, spin-polarised): 11 s (18 k-points) and 16 s (3×3×3 k-mesh) on 16 vCPUs (AMD EPYC).", "r²SCAN+rVV10 relaxation, 5 runs (55 atoms): from 10 s (18 k-points, 2 steps) to 44 s (18 k-points, 18 steps) on 16 vCPUs, summing to 2.1 min.", "r²SCAN+rVV10 single point with band energies, 2 runs (55 atoms, 3×3×3 k-mesh): 19 s (bands at 92 k-points) and 36 s (bands at 107 k-points) on 16 vCPUs (AMD EPYC).", "Together these used 58 vCPU-minutes."]}}